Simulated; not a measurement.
{"formula": "Sc12CuIn3", "space_group": "P4/mmm", "property": "plasma frequency and Fermi velocity", "method": {"name": "r²SCAN", "program": "The DFT code and BoltzTraP2 26.3.1", "known_error": "In our tests on 28 metals, its plasma frequencies missed the measured ones by 13% in the median and were mostly too high, most of all in the magnets Fe and FeSn, at 1.7 and 2.6 times the measured."}, "notes": ["BoltzTraP2 interpolated the bands from 396 irreducible k-points. The sums over the Fermi surface are at 300 K, without spin–orbit coupling. The plasma frequency is Drude's, unscreened. All electrons are taken to have one mean free path λ, which isn't calculated. Correlations that make electrons heavier are left out.", "These are the figures of the magnetic order that is given, and can change much with that order.", "The remaining notes are on the crystal's structure and ground state.", "r²SCAN can give a metal moments that are too large, or that the real one lacks, and can choose the wrong order."], "caution": "The crystal's structure or ground state is in some doubt; see the notes after the results.", "values": {"plasma_frequency_eV": 1.92, "rms_fermi_velocity_1e5_m_per_s": 2.1, "resistivity_times_mean_free_path_1e-16_ohm_m2": 31.4, "lowest_plasma_frequency_eV": 1.86, "highest_plasma_frequency_eV": 1.95, "resistivity_times_mean_free_path_along_best_axis_1e-16_ohm_m2": 30.3, "resistivity_times_mean_free_path_along_worst_axis_1e-16_ohm_m2": 33.8, "spin_polarisation_of_current_percent": 18}, "structure": {"cell": {"a": 4.506, "c": 17.692}, "sites": [["Sc", "1a", 0, 0, 0], ["Sc", "1b", 0, 0, 0.5], ["Sc", "2g", 0, 0, 0.2427], ["Sc", "4i", 0, 0.5, 0.1143], ["Sc", "4i", 0, 0.5, 0.3718], ["Cu", "1c", 0.5, 0.5, 0], ["In", "1d", 0.5, 0.5, 0.5], ["In", "2h", 0.5, 0.5, 0.2431]], "relaxed_in": "r²SCAN", "starting_structure": "a calculated one from the Alexandria database"}, "ground_state": {"method": "r²SCAN", "program": "dft", "energy_above_hull_meV_per_atom": 71, "magnetic_order": "ferromagnetic", "kind_of_order_is_decided_in_this_method": false}, "notes_on_the_results": {"notes": ["The plasma frequency is 1.95 eV in the ab plane and 1.86 along c, with a root mean square of 1.92.", "The resistivity times λ is 30.3 × 10⁻¹⁶ Ω m² in the ab plane and 33.8 along c, with a harmonic mean of 31.4.", "The mean plasma frequency is 1.48 eV for the majority spin and 1.23 eV for the minority spin, which add in squares. In these sums the two spins have 0.61 and 0.11 states per eV and atom, with root-mean-square velocities of 1.75 and 3.43 × 10⁵ m/s. With one relaxation time, the current's spin polarisation is 18%, in favour of the majority spin.", "The remaining notes are on the crystal's structure and ground state.", "The magnetic order is undecided, since the lowest states are too close to rank with confidence."]}, "run_times": {"this_property": ["r²SCAN single point with band energies, 7 runs (16 atoms, 784 k-points, spin-polarised): from 45 s (bands at 77 k-points) to 3.1 min (bands at 396 k-points) on 16 vCPUs, summing to 12 min.", "BoltzTraP2, band interpolation and Boltzmann transport, 4 runs (16 atoms): from 4 s (26 bands, 33 irreducible k-points) to 6 s (26 bands, 396 irreducible k-points) on 4 vCPUs (Intel Xeon), summing to 19 s.", "Together these used 3.1 vCPU-hours."]}}